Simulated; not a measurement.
{"formula": "BaAu2P4", "space_group": "Fddd", "property": "point defect", "of": {"defect": "interstitial H"}, "method": {"name": "r²SCAN supercell at one k-point, searched from several starting structures in PBEsol, corrected for its size, and set against HSE06's band edges", "program": "VASP 6.6.1, with our DFT code for the band edges and the permittivity, and pydefect 0.10.1 for the correction", "known_error": "Hydrogen's levels were 0.07 eV from measured ones on average in eight semiconductors; formation energies were 0.5 eV off for Schottky and Frenkel pairs, nearly all in halides, and a like calculation of neutral oxygen vacancies was 0.8 eV off."}, "notes": ["Charges from +1 to −1 were calculated, in a supercell of 56 atoms whose images lie 11.1 Å apart. There, at one mean-value k-point, away from Γ, VASP relaxed ten defect structures with PBEsol, and then, with r²SCAN, the best at each charge that the defect held. A relaxation stops, often at its first step in the second functional, once it is predicted to gain under 4 meV more in the first or 8 meV in the second, and that gain is counted. One that runs out of steps may have up to 50 meV left. The size correction (after Kumagai and Oba) uses a static permittivity of 14 to 24 by axis.", "H₂ is taken as no richer than at 1000 K and 1 bar, and all else is at 0 K."], "caution": "Some of these results are doubtful; see the notes after them.", "structure": {"origin_choice": 2, "cell": {"a": 6.456, "b": 9.061, "c": 22.313}, "sites": [["Ba", "8a", 0.125, 0.125, 0.125], ["Au", "16g", 0.125, 0.125, 0.2892], ["P", "32h", 0.0638, 0.0116, 0.546]], "relaxed_in": "r²SCAN", "starting_structure": "a measured one from the Crystallography Open Database"}, "values": {"host_band_gap_eV": 0.69, "stable_charges": [1, -1], "further_charges_may_be_stable": true, "transition_levels": [{"charges": "+1/-1", "above_valence_band_eV": 0.67, "below_conduction_band_eV": 0.01}], "formation_energy_with_fermi_level_at_valence_band_top_eV": {"+1": 0.76, "-1": 2.1}, "formation_energy_with_fermi_level_in_mid_gap_eV": 1.1, "growth_for_these_energies": {"favours_the_defect": "most", "chemical_potentials_from_elements_at_0_K_eV": {"H": -0.71}, "in_equilibrium_with": ["H₂ gas at 1000 K and 1 bar"]}}, "ground_state": {"method": "r²SCAN", "program": "our DFT code", "energy_above_hull_meV_per_atom": 0, "magnetic_order": "none"}, "notes_on_the_results": {"notes": ["Aligned by the mean electrostatic potential, HSE06's valence-band top lies 0.24 eV below r²SCAN's, and its conduction-band bottom 0.01 eV below r²SCAN's, whose gap is 0.46 eV with the supercell's settings. These values leave out spin–orbit coupling, which widens the ground state's gap by 0.05 eV. Unless it is said below, a deep level stays put while those edges move, so its depth changes by that edge's shift.", "The level (+1/−1) takes more than one electron at once, but there the charge 0 lies 0.00 eV higher by a hydrogen-like estimate, so near that a negative U isn't shown.", "At a charge of +1, it has 1 P at 1.42 Å. At a charge of −1, it has 2 Au at 1.84 Å.", "The level (+1/−1) lies so near the conduction-band bottom that the charge −1 may not be stable. Only its likeliest places were calculated, so a lower one may have been missed. Only the nearest neighbours are listed, so longer bonds may be left out.", "The remaining notes are on the crystal's structure and ground state.", "In r²SCAN, a gap as narrow as this crystal's is often half the real one, or less."]}, "run_times": {"this_property": ["Our DFT code, r²SCAN single point (14 atoms, 32 k-points): 8 s on 4 vCPUs (AMD EPYC).", "Our DFT code, HSE06 single point with band energies (14 atoms, 63 k-points, bands at 5 k-points): 3.9 min on 16 vCPUs (AMD EPYC).", "Our DFT code, r²SCAN single point with band energies (14 atoms, 72 k-points, bands at 4 k-points): 14 s on 4 vCPUs (AMD EPYC).", "Our DFT code, r²SCAN DFPT Γ-point phonons, permittivity and Born charges with their ground state (14 atoms, 96 k-points, 280-point k-mesh for the density and further k-points of its own for the field's response): 2.0 min on 16 vCPUs (AMD EPYC).", "Our DFT code, r²SCAN DFPT Γ-point phonons with their ground state (14 atoms, 297 k-points): 1.8 min on 16 vCPUs (AMD EPYC).", "pydefect, finite-size charge corrections, 10 runs: 2 to 3 s each on 4 vCPUs (AMD EPYC), summing to 26 s.", "Its runs, timed or not, include those on the perfect crystal, and any on an element, but not those behind its hull of competing phases."]}}